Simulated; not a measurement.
{"formula": "La2CoAu", "space_group": "R-3m", "property": "electric field gradients and quadrupole couplings", "method": {"name": "r²SCAN", "program": "dft", "known_error": "These runs use's own PAW data, which differ from the ground state's."}, "notes": ["The gradients are for atoms at rest. Vzz is the tensor's principal value of largest size. A coupling is the size of eQVzz/h, for the isotope's tabulated quadrupole moment Q (Stone, IAEA, INDC(NDS)-0833, 2021).", "Spin–orbit coupling is left out, which can move the gradients at and beside Au. In our tests it moved some heavy elements' by next to nothing, and Bi's in Bi₂Se₃ by over half.", "The remaining notes are on the crystal's structure and ground state.", "r²SCAN puts the magnetic metals Cr, Fe and Co too low in energy beside many of their compounds, so one that has been made can seem unstable, most of all where that element is among its competing phases."], "caution": "Some of these results are doubtful; see the notes after them.", "values": {"sites": {"La": {"Vzz_1e21_V_per_m2": -2.18, "asymmetry": 0.0, "isotope": "139La", "quadrupole_coupling_size_MHz": 10.9, "highest_NQR_line_MHz": 2.33}, "Co": {"Vzz_1e21_V_per_m2": -1.02, "asymmetry": 0.0, "isotope": "59Co", "quadrupole_coupling_size_MHz": 10.4, "highest_NQR_line_MHz": 2.22}, "Au": {"Vzz_1e21_V_per_m2": -0.33, "asymmetry": 0.0, "Vzz_axis": "along c", "isotope": "197Au", "quadrupole_coupling_size_MHz": 4.32, "highest_NQR_line_MHz": 2.16}}}, "structure": {"cell": {"a": 4.08, "c": 21.887}, "sites": [["La", "6c", 0, 0, 0.2633], ["Co", "3a", 0, 0, 0], ["Au", "3b", 0, 0, 0.5]], "relaxed_in": "r²SCAN", "starting_structure": "a calculated one from the Alexandria database"}, "ground_state": {"method": "r²SCAN", "program": "dft", "energy_above_hull_meV_per_atom": 191, "magnetic_order": "none"}, "notes_on_the_results": {"notes": ["At Au, a coarser mesh of k-points changes the gradient by 24%.", "By Löwdin's projections in the DFT code, Au's d orbitals hold 9.65 electrons, and dxy + dx²−y² − (dxz + dyz)/2 − dz² is +0.04, with z along the axis of Vzz. These counts move charge from anions to cations, so they compare only between sites with like neighbours, and to about 0.03 electron. A positive imbalance makes Vzz more positive, but uneven p orbitals, which aren't counted, often outweigh it.", "The gradient at Au is less sure than the known error says. Those of linear gold(I) were 11 to 38% too small, and those of square-planar gold(III) up to 1.9 mm/s off, most of all where the measured one is near zero.", "At La and Co, a coarser mesh of k-points may change the gradient by up to a quarter, or by 0.04 × 10²¹ V/m² where it is small.", "The remaining notes are on the crystal's structure and ground state.", "Another structure of this formula, one built by analogy in space group Fm-3m, lies 29 meV per atom below the crystal."]}, "run_times": {"this_property": ["r²SCAN single point with electric field gradients (4 atoms, 10,800 k-points): 98 s on 4 vCPUs (Intel Xeon).", "r²SCAN single point with electric field gradients on a coarser k-mesh as a check (4 atoms, 4,000 k-points): 1.9 min on 4 vCPUs (Intel Xeon).", "r²SCAN single point (4 atoms, 2,048 k-points): 35 s on 4 vCPUs (Intel Xeon).", "Together these used 17 vCPU-minutes."]}}